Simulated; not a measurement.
{"formula": "Sr2NiBiN", "space_group": "P4/mmm", "property": "Bader charges", "method": {"name": "r²SCAN, with Bader's analysis of the density", "program": "our DFT code", "known_error": "In our tests on over 100 crystals, our DFT code's and VASP's mean charges of an element differed by 0.01 e in the median, and by about 0.3 e at most, in perchlorates, where our DFT code's match a calculation with all the electrons."}, "notes": ["A Bader charge is not an oxidation state: in a salt it's usually smaller, and in an alloy it also counts how the atoms share the space.", "Our own script averages the atoms' charges, and gives any maximum of the density on a bond between two like atoms of a non-metal or metalloid to those atoms.", "Electrons between the atoms, as in an electride, count as an atom's unless the density has a maximum there.", "The values leave out spin–orbit coupling."], "structure": {"cell": {"a": 5.752, "c": 3.551}, "sites": [["Sr", "2e", 0, 0.5, 0.5], ["Ni", "1a", 0, 0, 0], ["Bi", "1c", 0.5, 0.5, 0], ["N", "1b", 0, 0, 0.5]], "relaxed_in": "r²SCAN", "starting_structure": "a calculated one from the Alexandria database"}, "values": {"mean_charges_e": {"Sr": 1.39, "Ni": 0.13, "Bi": -1.45, "N": -1.45}, "mean_basin_volumes_Å3": {"Sr": 19.4, "Ni": 19.5, "Bi": 43.0, "N": 16.2}}, "ground_state": {"method": "r²SCAN", "program": "our DFT code", "energy_above_hull_meV_per_atom": 78, "magnetic_order": "none"}, "run_times": {"this_property": ["Our DFT code, r²SCAN single point with Bader charges (5 atoms, 720 k-points): 16 s on 4 vCPUs (Intel Xeon)."]}}